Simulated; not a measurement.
{"series": "Defects on Zn's site in ordered InGaZnO4, at a charge of +3, as scatterers of heat", "what_changes": "the guest", "about": "These values are gathered from the members' own records, and the series may have further members that aren't given here. A pair of members is compared in the methods that have both. The methods disagree on it if two put it in opposite orders, each by more than any stated margin, and it's otherwise too close to tell if one is within that margin. Signs are counted likewise. A percentage is null where the mean size is within the margin. Agreement between methods doesn't show that they're right.", "quantities": [{"quantity": "the thermal resistivity that 1e20 defects per cm³ add at 300 K, in m K/kW", "methods_and_checks": ["Each value is from VASP's force constants in that method, our T-matrix for one defect, and phono3py's Boltzmann equation, with our own sum over the three lowest branches. HSE06 and PBEsol take part of their force constants from r²SCAN, so the three aren't independent. Scattering by free carriers is left out, and for dopants that give them the measured added resistivity is typically four times r²SCAN's. For other impurities r²SCAN's is typically off by a factor of 1.6, either way. Both missed our pass mark of 1.5. Defects nearly always lower the conductivity, so the tally of signs says little here."], "members": [{"member": "P", "r²SCAN": 18.7, "HSE06": 18.4, "PBEsol": 17.4}, {"member": "V", "r²SCAN": 16.9, "HSE06": 16.3, "PBEsol": 15.2}, {"member": "Mn", "r²SCAN": 20.1, "HSE06": 21.1, "PBEsol": 18.1}, {"member": "As", "r²SCAN": 18.1, "HSE06": 17.3, "PBEsol": 16.3}, {"member": "Nb", "r²SCAN": 14.9, "HSE06": 14.9, "PBEsol": 14.2}, {"member": "Sb", "r²SCAN": 14.0, "HSE06": 13.9, "PBEsol": 13.6}, {"member": "Ta", "r²SCAN": 18.7, "HSE06": 18.7, "PBEsol": 18.3}, {"member": "Ir", "r²SCAN": 19.2, "HSE06": 18.2, "PBEsol": 19.4}], "agreement": {"all methods": {"on_each_member's_sign": {"agree": 8, "disagree": 0}, "on_each_pair's_order": {"agree": 23, "disagree": 4, "too_close_to_tell": 1}}, "HSE06 against r²SCAN": {"on_each_member's_sign": {"agree": 8, "disagree": 0}, "on_each_pair's_order": {"agree": 25, "disagree": 2, "too_close_to_tell": 1}, "mean_difference": -0.225, "mean_absolute_difference_as_percent_of_the_mean_size": 2.7, "mean_absolute_difference_in_changes_between_members_as_percent_of_their_mean_size": 28.5}, "PBEsol against r²SCAN": {"on_each_member's_sign": {"agree": 8, "disagree": 0}, "on_each_pair's_order": {"agree": 25, "disagree": 2, "too_close_to_tell": 1}, "mean_difference": -1.01, "mean_absolute_difference_as_percent_of_the_mean_size": 6.0, "mean_absolute_difference_in_changes_between_members_as_percent_of_their_mean_size": 38.3}}}, {"quantity": "the fall in the conductivity, as a mean over directions, at 300 K with 1e20 defects per cm³, in per cent", "methods_and_checks": ["Each value is from VASP's force constants in that method, our T-matrix for one defect, and phono3py's Boltzmann equation, with our own sum over the three lowest branches. HSE06 and PBEsol take part of their force constants from r²SCAN, so the three aren't independent. Scattering by free carriers is left out, and for dopants that give them the measured added resistivity is typically four times r²SCAN's. For other impurities r²SCAN's is typically off by a factor of 1.6, either way. Both missed our pass mark of 1.5. Defects nearly always lower the conductivity, so the tally of signs says little here."], "members": [{"member": "P", "r²SCAN": 31.5, "HSE06": 31.9, "PBEsol": 28.9}, {"member": "V", "r²SCAN": 29.4, "HSE06": 29.3, "PBEsol": 26.2}, {"member": "Mn", "r²SCAN": 33.2, "HSE06": 35.0, "PBEsol": 29.7}, {"member": "As", "r²SCAN": 30.8, "HSE06": 30.6, "PBEsol": 27.5}, {"member": "Nb", "r²SCAN": 26.9, "HSE06": 27.5, "PBEsol": 24.9}, {"member": "Sb", "r²SCAN": 25.6, "HSE06": 26.1, "PBEsol": 24.0}, {"member": "Ta", "r²SCAN": 31.6, "HSE06": 32.2, "PBEsol": 29.9}, {"member": "Ir", "r²SCAN": 32.1, "HSE06": 31.7, "PBEsol": 31.2}], "agreement": {"margin": 1.0, "all methods": {"on_each_member's_sign": {"agree": 8, "disagree": 0}, "on_each_pair's_order": {"agree": 19, "disagree": 1, "too_close_to_tell": 8}}, "HSE06 against r²SCAN": {"on_each_member's_sign": {"agree": 8, "disagree": 0}, "on_each_pair's_order": {"agree": 23, "disagree": 0, "too_close_to_tell": 5}, "mean_difference": 0.4, "mean_absolute_difference_as_percent_of_the_mean_size": 1.9, "mean_absolute_difference_in_changes_between_members_as_percent_of_their_mean_size": 25.0}, "PBEsol against r²SCAN": {"on_each_member's_sign": {"agree": 8, "disagree": 0}, "on_each_pair's_order": {"agree": 19, "disagree": 1, "too_close_to_tell": 8}, "mean_difference": -2.35, "mean_absolute_difference_as_percent_of_the_mean_size": 7.8, "mean_absolute_difference_in_changes_between_members_as_percent_of_their_mean_size": 36.8}}}, {"quantity": "the guest's mean stiffness against being moved alone, as a change in per cent from that of the atom that it replaces", "methods_and_checks": ["Each value is from VASP's force constants in that method, our T-matrix for one defect, and phono3py's Boltzmann equation, with our own sum over the three lowest branches. HSE06 and PBEsol take part of their force constants from r²SCAN, so the three aren't independent. Scattering by free carriers is left out, and for dopants that give them the measured added resistivity is typically four times r²SCAN's. For other impurities r²SCAN's is typically off by a factor of 1.6, either way. Both missed our pass mark of 1.5."], "members": [{"member": "P", "r²SCAN": 419.0, "HSE06": 438.0, "PBEsol": 407.0}, {"member": "V", "r²SCAN": 309.0, "HSE06": 331.0, "PBEsol": 306.0}, {"member": "Mn", "r²SCAN": 251.0, "HSE06": 263.0, "PBEsol": 250.0}, {"member": "As", "r²SCAN": 320.0, "HSE06": 339.0, "PBEsol": 291.0}, {"member": "Nb", "r²SCAN": 289.0, "HSE06": 304.0, "PBEsol": 293.0}, {"member": "Sb", "r²SCAN": 264.0, "HSE06": 284.0, "PBEsol": 252.0}, {"member": "Ta", "r²SCAN": 319.0, "HSE06": 331.0, "PBEsol": 322.0}, {"member": "Ir", "r²SCAN": 309.0, "HSE06": 346.0, "PBEsol": 328.0}], "agreement": {"margin": 2.0, "all methods": {"on_each_member's_sign": {"agree": 8, "disagree": 0}, "on_each_pair's_order": {"agree": 20, "disagree": 4, "too_close_to_tell": 4}}, "HSE06 against r²SCAN": {"on_each_member's_sign": {"agree": 8, "disagree": 0}, "on_each_pair's_order": {"agree": 23, "disagree": 2, "too_close_to_tell": 3}, "mean_difference": 19.5, "mean_absolute_difference_as_percent_of_the_mean_size": 6.3, "mean_absolute_difference_in_changes_between_members_as_percent_of_their_mean_size": 15.5}, "PBEsol against r²SCAN": {"on_each_member's_sign": {"agree": 8, "disagree": 0}, "on_each_pair's_order": {"agree": 21, "disagree": 3, "too_close_to_tell": 4}, "mean_difference": -3.88, "mean_absolute_difference_as_percent_of_the_mean_size": 3.3, "mean_absolute_difference_in_changes_between_members_as_percent_of_their_mean_size": 29.9}}}]}